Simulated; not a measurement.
{"formula": "Cs2S", "space_group": "Pnma", "property": "spin–orbit splittings at the band edges", "method": {"name": "r²SCAN with spin–orbit coupling", "program": "dft", "known_error": "In our tests on 11 semiconductors with no atom heavier than tellurium, r²SCAN's split-off energies were typically 5% under the measured ones (in Carrier and Wei, arXiv:cond-mat/0403409), while its gaps are usually too narrow, and its spin splittings have had only one test against measurement (Sakano et al., arXiv:1205.3005)."}, "notes": ["The bands, and so the gap, were made self-consistent with spin–orbit coupling, with no atom moved.", "The crystal has an inversion, which with time reversal keeps every level twofold, so no band's spins are split.", "Coordinates of k are in the reciprocal axes of the conventional cell.", "The remaining notes are on the crystal's structure and ground state.", "The gap in r²SCAN+rVV10 is typically 20 to 30% too narrow, by our tests."], "values": {"r²SCAN_gap_without_the_coupling_eV": 2.87, "r²SCAN_gap_with_the_coupling_eV": 2.87, "valence_top_at": "near k = (0, 0.44, 0)", "conduction_bottom_at": "Γ", "valence_spin_splitting_meV": 0, "valence_spin_splitting_coefficient_α_eV_Å": 0, "conduction_spin_splitting_meV": 0, "conduction_spin_splitting_coefficient_α_eV_Å": 0}, "structure": {"cell": {"a": 8.416, "b": 5.356, "c": 10.377}, "sites": [["Cs", "4c", 0.0268, 0.25, 0.1769], ["Cs", "4c", 0.1495, 0.25, 0.5731], ["S", "4c", 0.2419, 0.25, 0.8897]], "relaxed_in": "r²SCAN+rVV10", "starting_structure": "a measured one from the Crystallography Open Database"}, "ground_state": {"method": "r²SCAN+rVV10", "program": "dft", "energy_above_hull_meV_per_atom": 0, "magnetic_order": "none"}, "notes_on_the_results": {"notes": ["Without the coupling, neither edge is a threefold level that lies clear of the other bands, so no split-off energy is given."]}, "run_times": {"this_property": ["r²SCAN single point, 2 runs (12 atoms): 10 s (24 k-points) and 14 s (90 k-points) on 4 vCPUs (AMD EPYC).", "r²SCAN single point with band energies (12 atoms, 24 k-points, bands at 59 k-points): 10 s on 16 vCPUs (AMD EPYC).", "r²SCAN single point with band energies, 2 runs (12 atoms, 24 k-points): 9 s (bands at 7 k-points) and 13 s (bands at 14 k-points) on 4 vCPUs (AMD EPYC).", "r²SCAN+SOC single point with band energies (12 atoms, 24 k-points, with a search for the band edges over many further k-points): 16 s on 16 vCPUs (AMD EPYC).", "Together these used 10 vCPU-minutes."]}}